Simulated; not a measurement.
{"formula": "AgCuHgGeS4", "space_group": "I-4", "property": "Seebeck coefficient against doping and temperature", "of": {"carriers": "electrons"}, "method": {"name": "Boltzmann equation at a constant relaxation time, on HSE06's bands with spin–orbit coupling, as our own script fitted them to its levels and r²SCAN's", "program": "The DFT code and BoltzTraP2 26.3.1", "known_error": "In our tests on 16 doped crystals with gaps under 1 eV in r²SCAN, it missed 66 measured coefficients by 20 μV/K in the median, and nine in ten by under 70."}, "notes": ["BoltzTraP2 interpolated the bands from 275 k-points that symmetry leaves distinct, and misses further points near the edges by about 2 meV.", "Each mass is that of one parabolic band with as many electrons and the same conductivity or Seebeck coefficient.", "The values without an axis are for grains of all orientations side by side.", "While one sign of carrier conducts, the coefficient depends on how the relaxation time changes with energy, and not on its length. The second set of values has scattering in proportion to the density of states, which in doped crystals missed measurements by more, nearly always falling short, and sometimes had the wrong sign.", "Doping only moves the Fermi level in the static crystal's bands, which is crude at 10²¹ per cm³. Phonon drag and polarons are left out, and whether the crystal can be so doped or so heated isn't calculated.", "The remaining notes are on the crystal's structure and ground state.", "r²SCAN puts Cu's and Ag's filled d levels too high, so such a compound's gap is typically 0.6 to 1.1 eV too narrow, and can close."], "caution": "Some of these results are doubtful; see the notes after them.", "values": {"net_doping_per_cm3": [1e+18, 1e+19, 1e+20, 1e+21], "seebeck_coefficient_microvolt_per_K": {"300 K": [-249, -93, -27, null], "600 K": [-343, -163, -55, null], "900 K": [-400, -215, -87, null]}, "seebeck_coefficient_with_scattering_by_density_of_states_microvolt_per_K": {"300 K": [-195, -55, -5, null], "600 K": [-282, -108, -12, null], "900 K": [-335, -150, -21, null]}, "seebeck_coefficient_by_axis_microvolt_per_K": {"a": {"300 K": [-250, -94, -27, null], "600 K": [-344, -164, -56, null], "900 K": [-402, -216, -88, null]}, "c": {"300 K": [-248, -92, -26, null], "600 K": [-341, -161, -52, null], "900 K": [-397, -212, -82, null]}}, "conductivity_over_relaxation_time_1e18_per_ohm_m_s": {"300 K": [0.18, 1.6, 11, null], "600 K": [0.16, 1.5, 11, null], "900 K": [0.15, 1.4, 10, null]}, "conductivity_over_relaxation_time_by_axis_1e18_per_ohm_m_s": {"a": {"300 K": [0.18, 1.7, 12, null], "600 K": [0.17, 1.6, 11, null], "900 K": [0.15, 1.5, 11, null]}, "c": {"300 K": [0.17, 1.5, 9.7, null], "600 K": [0.15, 1.4, 9.5, null], "900 K": [0.13, 1.3, 9.2, null]}}, "undoped_seebeck_coefficient_microvolt_per_K": {"600 K": -584, "900 K": -375}, "undoped_seebeck_coefficient_with_scattering_by_density_of_states_microvolt_per_K": {"600 K": -852, "900 K": -555}, "undoped_seebeck_coefficient_by_axis_microvolt_per_K": {"a": {"600 K": -610, "900 K": -391}, "c": {"600 K": -528, "900 K": -340}}, "undoped_conductivity_over_relaxation_time_1e18_per_ohm_m_s": {"600 K": 0.00023, "900 K": 0.013}, "undoped_conductivity_over_relaxation_time_by_axis_1e18_per_ohm_m_s": {"a": {"600 K": 0.00023, "900 K": 0.013}, "c": {"600 K": 0.00022, "900 K": 0.012}}, "undoped_carriers_of_each_sign_per_cm3": {"600 K": 1200000000000000.0, "900 K": 7.3e+16}, "fermi_level_above_the_conduction_band_bottom_eV": {"300 K": [0.0, 0.1, 0.4, null], "600 K": [-0.07, 0.08, 0.39, null], "900 K": [-0.17, 0.03, 0.37, null]}, "conductivity_mass_in_electron_masses": {"300 K": [0.16, 0.17, 0.26, null], "600 K": [0.17, 0.19, 0.26, null], "900 K": [0.19, 0.2, 0.27, null]}, "seebeck_mass_in_electron_masses": {"300 K": [0.15, 0.15, 0.19, null], "600 K": [0.15, 0.16, 0.2, null], "900 K": [0.16, 0.17, 0.22, null]}, "highest_power_factor_over_relaxation_time_1e10_W_per_m_K2_s": {"300 K": 1.5, "600 K": 4.1, "900 K": 9.4}, "doping_at_that_power_factor_per_cm3": {"300 K": 5e+18, "600 K": 2e+19, "900 K": 2e+20}, "seebeck_coefficient_at_that_power_factor_microvolt_per_K": {"300 K": -132, "600 K": -133, "900 K": -76}, "with_a_coefficient_of_at_least_100_microvolt_per_K": {"highest_power_factor_over_relaxation_time_1e10_W_per_m_K2_s": {"900 K": 7.6}, "doping_at_that_power_factor_per_cm3": {"900 K": 7e+19}, "seebeck_coefficient_at_that_power_factor_microvolt_per_K": {"900 K": -101}}, "gap_of_these_bands_eV": 1.03}, "structure": {"cell": {"a": 5.632, "c": 10.804}, "sites": [["Ag", "2a", 0, 0, 0], ["Cu", "2b", 0, 0, 0.5], ["Hg", "2c", 0, 0.5, 0.25], ["Ge", "2d", 0, 0.5, 0.75], ["S", "8g", 0.2051, 0.2579, 0.6237]], "relaxed_in": "r²SCAN", "starting_structure": "a calculated one from the Open Quantum Materials Database"}, "ground_state": {"method": "r²SCAN", "program": "dft", "energy_above_hull_meV_per_atom": 6, "magnetic_order": "none"}, "notes_on_the_results": {"notes": ["The bands are r²SCAN's, corrected by a fit to HSE06's own levels at 39 k-points. Near the edges the fit misses a point that is left out of it by about 4 meV, on average.", "The bands have a gap of 1.03 eV, against a gap of 0.25 eV in r²SCAN with spin–orbit coupling.", "Within 0.3 eV of their bottom, the conduction bands have minima at Γ (one valley).", "The undoped values hang on the gap, and the coefficient above all on the assumption that electrons and holes have the same relaxation time. At 600 and 900 K they hold only for a perfect crystal, since a real one's defects can outnumber so few carriers. At 600 K the coefficient can be tens of μV/K off, since the sums count no state over 18 kT from the Fermi level. At 300 K the gap is too wide for the sums to give them.", "A null Seebeck coefficient at one doping is where the Fermi level would lie over 0.5 eV beyond the gap, which wasn't calculated.", "The highest power factor is sought among the dopings of 10¹⁷ to 10²¹ per cm³ that give the coefficient the carriers' own sign, and leave the Fermi level within 0.5 eV of the gap. At 900 K it is still rising at one of those limits. At 900 K its coefficient is under 100 μV/K in size, so the carriers' own conduction of heat would leave a poor thermoelectric."]}, "run_times": {"this_property": ["r²SCAN+SOC single point with band energies, 6 runs (8 atoms, 5×5×5 k-mesh): from 8 s (bands at 6 k-points) to 86 s (bands at 102 k-points) on 16 vCPUs (AMD EPYC), summing to 2.6 min.", "Gaussian-process model of a hybrid's correction to the bands, 3 runs: 1 to 2 s each on 4 vCPUs (AMD EPYC), summing to 5 s.", "HSE06+SOC single point with band energies, 2 runs (8 atoms, 3×3×3 k-mesh, light settings): 73 s (bands at 15 k-points) and 2.2 min (bands at 18 k-points) on 16 vCPUs (AMD EPYC).", "BoltzTraP2, band interpolation and Boltzmann transport (8 atoms, 10 bands, 275 irreducible k-points): 15 s on 4 vCPUs (AMD EPYC).", "BoltzTraP2, band interpolation and search for valleys (8 atoms, 10 bands, 275 irreducible k-points): 12 s on 4 vCPUs (AMD EPYC).", "Together these used 98 vCPU-minutes."]}}